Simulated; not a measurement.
{"formula": "Ba2LaMoO6", "space_group": "C2/m", "property": "band gap", "method": {"name": "HSE06, without phonons or spin–orbit coupling", "program": "dft", "known_error": "In our one test on a magnet of a 4d or 5d metal HSE06's gap was about 2 eV wider than the measured one, and in 44 magnetic insulators of 3d metals it missed by 0.7 eV on average."}, "notes": ["Whether the gap is direct is judged in the zone of the magnetic cell, which is twice as large as the crystal's primitive cell and folds its bands.", "An atomic sphere holds only a third to three quarters of a 4d or 5d ion's spin.", "The remaining notes are on the crystal's structure and ground state.", "The gap in r²SCAN+U may be too narrow, but a U on Mo or W can also open a gap in a crystal that is really a metal.", "r²SCAN+U can choose the wrong magnetic order, or give one to a crystal that really has none.", "A U can give moments to a compound with one d electron that really has none, as it does the metal SrVO₃, and VO₂, whose ions really pair.", "With a U, an order of the d orbitals can distort a crystal far more than it really does."], "caution": "Some of these results are doubtful; see the notes after them.", "structure": {"cell": {"a": 10.435, "b": 6.107, "c": 6.168, "beta": 125.54}, "sites": [["Ba", "4i", 0.2471, 0, 0.7376], ["La", "2a", 0, 0, 0], ["Mo", "2d", 0, 0.5, 0.5], ["O", "4i", 0.2807, 0, 0.2126], ["O", "8j", 0.0385, 0.2666, 0.3105]], "relaxed_in": "r²SCAN+U (U = 2.7 eV on Mo)", "starting_structure": "a guess, made by putting other elements into another crystal's structure, and relaxing or resizing it with learned potentials"}, "values": {"band_gap_eV": 1.4, "gap_type": "indirect", "least_direct_gap_eV": 1.45, "sizes_of_the_largest_moments_within_atomic_spheres_μB": {"Mo": 0.5}}, "ground_state": {"method": "r²SCAN+U", "program": "dft", "energy_above_hull_meV_per_atom": 16, "band_gap_eV": 1.09, "magnetic_order": "antiferromagnetic"}, "notes_on_the_results": {"notes": ["HSE06 can hold up moments and open a false gap in a compound of a 4d or 5d metal that is really a metal, as many ruthenates and molybdates are.", "The remaining notes are on the crystal's structure and ground state.", "The crystal's relaxation began in space group Fm-3m with 10 atoms in the primitive cell, and didn't keep that symmetry."]}, "run_times": {"this_property": ["HSE06 single point with band energies, 2 runs (20 atoms, 24 k-points, bands at 7 k-points, spin-polarised): 66 to 76 s each on 16 vCPUs (Intel Xeon).", "PBEsol+U single point, 2 runs (20 atoms, 8 k-points, spin-polarised): 17 to 20 s each on 4 vCPUs (Intel Xeon).", "PBEsol+U search for the lowest filling of the orbitals (20 atoms, 8 k-points, spin-polarised, light settings): 2.7 min on 4 vCPUs (Intel Xeon).", "Together these used 51 vCPU-minutes."]}}